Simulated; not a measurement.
{"formula": "Nd2Zr2O7", "space_group": "Fd-3m", "property": "the elastic constants, and the bulk, shear and Young's moduli, in a hybrid", "method": {"name": "small strains in a hybrid, starting from the crystal as relaxed in r²SCANh", "program": "dft", "run_in": "r²SCANh", "as_run": ["The DFT code strained the relaxed crystal in r²SCANh. Its stresses are corrected for a coarse k-mesh by runs of r²SCAN."], "in_general": "The crystal is strained slightly along each independent direction, in the hybrid that relaxed it and its own magnetic order. Each cell's atoms are relaxed on a coarse k-mesh, and r²SCAN's change of stress on a fine one corrects for that, except in a magnetic or correlated insulator, or where a strain nearly closes r²SCAN's gap. The moduli are Hill's means at 0 K. The DFT code relaxes the crystal and each strained cell's atoms, and gives the stresses. Our own scripts combine them and fit the constants.", "caveats": ["Our PAW files hold the 4f electrons of Nd in the core, as those of a trivalent ion, so its 4f moments and levels are left out unless a method treats that shell by name."]}, "notes": ["The DFT code strained the relaxed crystal in r²SCANh. Its stresses are corrected for a coarse k-mesh by runs of r²SCAN."], "values": {"bulk_modulus_in_GPa": 179, "shear_modulus_in_GPa": 97, "Young's_modulus_in_GPa": 246}, "structure": {"origin_choice": 2, "cell": {"a": 10.691}, "sites": [["Nd", "16c", 0, 0, 0], ["Zr", "16d", 0.5, 0.5, 0.5], ["O", "8a", 0.125, 0.125, 0.125], ["O", "48f", 0.4158, 0.125, 0.125]], "relaxed_in": "r²SCANh", "starting_structure": "a measured one from the Crystallography Open Database"}, "notes_on_the_results": {"notes": ["Elastic constants in GPa (atoms relaxed under strains of about 1%): C₁₁ = 306, C₁₂ = 116, C₄₄ = 98.4.", "A polycrystal, by Hill's mean: bulk modulus 179 GPa, shear modulus 96.9 GPa, Young's modulus 246 GPa, Poisson's ratio 0.27.", "Held at r²SCANh's lattice and not its own, and with its atoms relaxed, r²SCAN gives a bulk modulus of 179 GPa and a shear modulus of 95.1 GPa."]}, "run_times": {"this_calculation": ["r²SCAN relaxation in a fixed cell for the elastic constants (22 atoms, 4×4×4 k-mesh, 3 steps): 25 s on 4 vCPUs (AMD EPYC).", "r²SCAN relaxation in a fixed cell for the elastic constants, 2 runs (22 atoms, 4×4×4 k-mesh, 3 steps): 16 to 19 s each on 16 vCPUs (Intel Xeon).", "r²SCANh relaxation in a fixed cell for the elastic constants, 2 runs (22 atoms, 2×2×2 k-mesh, 3 steps): 91 s to 2.3 min each on 16 vCPUs (Intel Xeon).", "r²SCAN single point for the elastic constants, 4 runs (22 atoms): from 9 s (2×2×2 k-mesh) to 16 s (4×4×4 k-mesh) on 4 vCPUs (AMD EPYC), summing to 49 s.", "Together these used 75 vCPU-minutes."]}}